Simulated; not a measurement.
{"formula": "Li2Ba2Pb7(P4O13)2(P2O7)2", "space_group": "P-1", "property": "band gap", "method": {"name": "HSE06, without phonons or spin–orbit coupling, but for the values that name the coupling", "program": "dft", "known_error": "In our tests on 56 compounds of Tl, Pb or Bi, HSE06 without spin–orbit coupling missed the measured gap by 0.5 eV on average, and was usually too wide."}, "notes": ["The change that spin–orbit coupling makes to the gap is from HSE06 made self-consistent with it.", "HSE06's band edges weren't searched for again with the coupling, so its gap with that may really be narrower.", "In our tests on 16 gaps under 4 eV, HSE06 with the coupling was 0.2 eV narrower than measured on average, and it can be 1 eV narrower in an ionic crystal.", "Coordinates of k are in the reciprocal axes of the conventional cell."], "caution": "The crystal's structure or ground state is in some doubt; see the notes after the results.", "structure": {"cell": {"a": 7.452, "b": 7.808, "c": 15.532, "alpha": 80.38, "beta": 85.29, "gamma": 79.17}, "sites": [["Li", "2i", 0.0001, 0.4911, 0.3102], ["Ba", "2i", 0.1673, 0.0011, 0.2489], ["Pb", "1a", 0, 0, 0], ["Pb", "2i", 0.2364, 0.6394, 0.4963], ["Pb", "2i", 0.3906, 0.3079, 0.003], ["Pb", "2i", 0.4073, 0.6817, 0.7538], ["P", "2i", 0.0292, 0.5996, 0.8777], ["P", "2i", 0.1851, 0.0464, 0.5864], ["P", "2i", 0.2124, 0.6351, 0.1479], ["P", "2i", 0.2811, 0.2689, 0.4239], ["P", "2i", 0.3286, 0.0378, 0.8412], ["P", "2i", 0.3869, 0.2642, 0.6728], ["O", "2i", 0.0044, 0.1593, 0.603], ["O", "2i", 0.0342, 0.6524, 0.7792], ["O", "2i", 0.0492, 0.5829, 0.0987], ["O", "2i", 0.0964, 0.3914, 0.4261], ["O", "2i", 0.1042, 0.2615, 0.0775], ["O", "2i", 0.1503, 0.6407, 0.2419], ["O", "2i", 0.1628, 0.9741, 0.8176], ["O", "2i", 0.1969, 0.8518, 0.6131], ["O", "2i", 0.2196, 0.558, 0.9133], ["O", "2i", 0.2371, 0.8161, 0.0988], ["O", "2i", 0.2564, 0.082, 0.4872], ["O", "2i", 0.2551, 0.4302, 0.6452], ["O", "2i", 0.306, 0.0886, 0.9323], ["O", "2i", 0.3353, 0.2114, 0.3355], ["O", "2i", 0.3379, 0.0974, 0.6394], ["O", "2i", 0.3529, 0.2195, 0.7772], ["O", "2i", 0.3811, 0.4945, 0.1327], ["O", "2i", 0.4138, 0.7402, 0.3469], ["O", "2i", 0.4255, 0.3427, 0.4623], ["O", "2i", 0.4972, 0.0965, 0.172]], "relaxed_in": "r²SCAN", "starting_structure": "a measured one from the Crystallography Open Database"}, "values": {"band_gap_eV": 5.45, "gap_type": "direct", "valence_top_at": "zone-boundary point k = (0.5, 0.5, 0.5)", "conduction_bottom_at": "zone-boundary point k = (0.5, 0.5, 0.5)", "least_direct_gap_eV": 5.45, "band_gap_with_spin_orbit_eV": 5.0, "least_direct_gap_with_spin_orbit_eV": 5.0}, "ground_state": {"method": "r²SCAN", "program": "dft", "energy_above_hull_meV_per_atom": 0, "band_gap_eV": 4.58, "band_gap_with_spin_orbit_eV": 4.13, "magnetic_order": "none"}, "notes_on_the_results": {"notes": ["The remaining notes are on the crystal's structure and ground state.", "The ground state's band edges weren't searched for again with spin–orbit coupling, so its gap with that may be too wide."]}, "run_times": {"this_property": ["HSE06 single point with band energies, 2 runs (63 atoms, 9 k-points): 23 s (bands at 1 k-point) and 55 s (bands at 7 k-points) on 32 vCPUs (AMD EPYC).", "HSE06+SOC single point with band energies (63 atoms, 9 k-points, bands at 1 k-point): 3.1 min on 32 vCPUs (AMD EPYC).", "Together these used 2.3 vCPU-hours."]}}